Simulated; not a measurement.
{"formula": "CrRhSnO6", "space_group": "P4_2nm", "property": "electric field gradients and quadrupole couplings", "method": {"name": "r²SCAN+U (U = 1 eV on Cr)", "program": "dft", "known_error": "In our tests on 74 crystals, none a known magnet or with a U, 83 quadrupole couplings lay typically 10% from the measured ones, but small ones can be far off, and in four salts with nearly degenerate d orbitals Fe's Mössbauer splittings were mostly 1.6 to 3 times too large."}, "notes": ["The gradients are for atoms at rest. Vzz is the tensor's principal value of largest size. A coupling is the size of eQVzz/h, for the isotope's tabulated quadrupole moment Q (Stone, IAEA, INDC(NDS)-0833, 2021). A site's number counts its element's sites in the structure's order.", "Spin–orbit coupling is left out, which can move the gradients at and beside Sn. In our tests it moved some heavy elements' by next to nothing, and Bi's in Bi₂Se₃ by over half.", "The gradients are those of the magnetic state, whose order, uneven filling of the orbitals or slight distortion can give a site a gradient or an asymmetry that the structure's symmetry forbids. Where it makes a site's atoms differ, the largest is given. An NQR line leaves out the hyperfine field of that order, which would split it.", "The remaining notes are on the crystal's structure and ground state.", "The magnetic orders were compared without spin–orbit coupling, which is strong on Rh, and can change which is lowest.", "r²SCAN+U can choose the wrong magnetic order, or give one to a crystal that really has none."], "caution": "Some of these results are doubtful; see the notes after them.", "structure": {"cell": {"a": 4.561, "c": 9.278}, "sites": [["Cr", "2a", 0, 0, 0], ["Rh", "2a", 0, 0, 0.335], ["Sn", "2a", 0, 0, 0.6681], ["O", "4c", 0.1853, 0.1853, 0.1645], ["O", "4c", 0.2015, 0.2015, 0.4964], ["O", "4c", 0.1981, 0.1981, 0.8411]], "relaxed_in": "r²SCAN+U (U = 1 eV on Cr)", "starting_structure": "a calculated one from the Alexandria database"}, "values": {"sites": {"Cr": {"Vzz_1e21_V_per_m2": -4.37, "asymmetry": 0.45, "isotope": "53Cr", "quadrupole_coupling_size_MHz": 15.9, "highest_NQR_line_MHz": 8.2}, "Rh": {"Vzz_1e21_V_per_m2": 9.01, "asymmetry": 0.85}, "Sn": {"Vzz_1e21_V_per_m2": 7.24, "asymmetry": 0.09}, "O1": {"Vzz_1e21_V_per_m2": -7.87, "asymmetry": 0.73, "Vzz_axis": "at right angles to c", "isotope": "17O", "quadrupole_coupling_size_MHz": 4.87, "highest_NQR_line_MHz": 1.35}, "O2": {"Vzz_1e21_V_per_m2": -6.5, "asymmetry": 0.77, "Vzz_axis": "at right angles to c", "isotope": "17O", "quadrupole_coupling_size_MHz": 4.02, "highest_NQR_line_MHz": 1.11}, "O3": {"Vzz_1e21_V_per_m2": -7.23, "asymmetry": 0.97, "isotope": "17O", "quadrupole_coupling_size_MHz": 4.48, "highest_NQR_line_MHz": 1.19}}}, "ground_state": {"method": "r²SCAN+U", "program": "dft", "energy_above_hull_meV_per_atom": 67, "magnetic_order": "ferrimagnetic"}, "notes_on_the_results": {"notes": ["By Löwdin's projections, O1's p orbital along the axis of Vzz holds 1.78 electrons, and the two across it 1.60 each on average; O2's p orbital along the axis of Vzz holds 1.73 electrons, and the two across it 1.60 each on average; O3's p orbital along the axis of Vzz holds 1.75 electrons, and the two across it 1.60 each on average. These counts move charge from anions to cations, so they compare only between sites with like neighbours, and to about 0.03 electron. In our tests an imbalance of under 0.2 electron followed the gradient poorly.", "At Cr, Rh and Sn, a coarser mesh of k-points may change the gradient by up to a quarter, or by 0.04 × 10²¹ V/m² where it is small.", "Where the asymmetry is near 1, Vzz's sign and axis say little.", "The remaining notes are on the crystal's structure and ground state.", "The electrons with a U may settle in several states, and this is the lowest that a search found in this cell.", "The crystal comes out as a metal with its U, which suits insulators: a U favours moments, and an order of charges or orbitals that would open a gap can be missed."]}, "run_times": {"this_property": ["r²SCAN+U single point with electric field gradients, 2 runs (18 atoms, spin-polarised): 44 s (486 k-points) and 59 s (968 k-points) on 16 vCPUs (AMD EPYC).", "r²SCAN+U single point (18 atoms, 486 k-points, spin-polarised): 56 s on 16 vCPUs (AMD EPYC).", "Together these used 42 vCPU-minutes."]}}